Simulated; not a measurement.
{"formula": "Mn5Pt6Cu", "space_group": "Immm", "property": "magnetic ground state among collinear orders", "method": {"name": "r²SCAN", "program": "dft", "known_error": "On metals of V to Ni other than oxides and halides in our tests, it told rightly whether a magnet has a net moment or is an antiferromagnet in 82 of 96, made strong magnets' net moments 14% too large on average, and gave moments to 13 of 22 that have no magnetic order. Its competing phases and elements may have used any of our builds. Put on one zero, their energies agreed within 0.13 meV per atom in nine of ten, but about one magnetic run in fifty ended in another state."}, "notes": ["The moments are spins alone, and a site's is that within a sphere whose radius is about 0.4 of its atom's shortest bond.", "A label such as Mn1 counts that element's sites, in the structure's order.", "The values with spin–orbit coupling rest on a further run, with no atom moved and the spins started along c. All the others leave it out.", "Plain r²SCAN's moments in the antiferromagnetic metals that we tested were about right where the measured ones are large, but 1 to 2 μB too high where those are about 2 μB or less. Plain r²SCAN also gives moments, small or large, to many metals that have no magnetic order.", "r²SCAN's large moments on Mn made several metals' volumes over 5% too large in our tests."], "caution": "Some of these results are doubtful; see the notes after them.", "values": {"magnetic_order": "antiferromagnetic", "kind_of_order_is_decided_in_this_method": true, "net_moment_μB_per_formula_unit": 0.0, "site_moments_μB": {"Mn1": [3.98, -3.98], "Mn2": [4.03, -4.03], "Mn3": [4.04, -4.04], "Pt1": [0.09, -0.09], "Pt2": [0.05, -0.05], "Cu": [0.1, -0.1]}, "with_spin_orbit": {"sizes_of_spin_moments_μB": {"Mn": 4.01}}, "without_it_on_the_same_k_points": {"sizes_of_spin_moments_μB": {"Mn": 4.03}}, "list_of_orders": [{"order": "the ground state's order (spins opposed in all of the Mn1–Mn3 pairs at 2.81 Å, all of the Mn2–Mn3 pairs at 2.82 Å and none at 3.67 Å)", "energy_meV_per_magnetic_atom": -250}, {"order": "spins opposed in all of the Mn1–Mn3 pairs at 2.81 Å, all of the Mn2–Mn3 pairs at 2.82 Å and all at 3.67 Å", "energy_meV_per_magnetic_atom": -164}, {"order": "spins opposed in all of the Mn1–Mn3 pairs at 2.81 Å, none of the Mn2–Mn3 pairs at 2.82 Å and none at 3.67 Å", "energy_meV_per_magnetic_atom": -143}, {"order": "parallel spins", "energy_meV_per_magnetic_atom": 0}]}, "structure": {"cell": {"a": 3.97, "b": 7.344, "c": 11.921}, "sites": [["Mn", "2a", 0, 0, 0], ["Mn", "4i", 0, 0, 0.3345], ["Mn", "4j", 0.5, 0, 0.1662], ["Pt", "4h", 0, 0.2494, 0.5], ["Pt", "8l", 0, 0.2504, 0.1666], ["Cu", "2d", 0.5, 0, 0.5]], "relaxed_in": "r²SCAN", "starting_structure": "a calculated one from the Alexandria database"}, "ground_state": {"method": "r²SCAN", "program": "dft", "energy_above_hull_meV_per_atom": 0}, "notes_on_the_results": {"notes": ["By their coarse meshes of k-points, the list's energies can be several meV off.", "Spins are opposed in all of the Mn1–Mn3 pairs at 2.81 Å and in all of the Mn2–Mn3 pairs at 2.82 Å. The spins form alternating (100) layers, 2.0 Å apart.", "This is the lowest state found from 34 collinear starts. The list's distances and energies, per Mn, are from rougher runs with fewer k-points, on one structure close to the final one. With the two compared states relaxed and with the full k-points, this state lies 195 meV per Mn below parallel spins. The list leaves out further states, from −131 up."]}}